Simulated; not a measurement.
{"formula": "Y2ReO5", "space_group": "I4/m", "property": "orbital make-up of the electronic states", "method": {"name": "r²SCAN, with Löwdin's projections of the states", "program": "our DFT code", "known_error": "In our tests on 61 crystals, our DFT code and VASP agreed within 0.05 eV on a centre and 1 point on a share nine times in ten, but another choice of orbitals often changes a share by 10 to 60% of itself, and typically moves a centre by 0.1 eV, or by 0.3 for an early metal's d and 0.7 for a metal's p."}, "notes": ["Our DFT code projects the states on free atoms' orbitals, made orthogonal by Löwdin's method, and our own script averages over energy, so counts and shares are approximate.", "A shell's centre is the mean energy of the middle 80% of its filled states, over all its element's atoms, and its marks are the means around their 10% and 90% points. Its count includes its share of the bonds, so a formally empty shell has one too.", "What a shell has below the lowest energy that is counted, as in the 2s bands of N, O and F, is left out, so its count can be short.", "Energies are from the valence-band top, and states are counted down to −12 eV. A shell may have gaps between its marks, so its centre is a mean and needn't be a level. Weight in a distant band can pull a mark far out, and the centre too.", "The shares of the highest filled and the lowest empty state are means over any states that are degenerate with them. Those within 0.3 eV can differ, since a flatter band nearby can outweigh that state.", "The rest of the states lies in shells that aren't named, such as most elements' outer s, or in no orbital, as between the atoms. Most metals' empty p shells aren't projected on, so their neighbours' counts and shares take in part of that weight.", "The d shell of Y is wide enough to take in part of the neighbours' states, so its weight in the filled states can be too high.", "These states are calculated without spin–orbit coupling, which would split Re 5d.", "The remaining notes are on the crystal's structure and ground state.", "The gap in r²SCAN is typically 20 to 30% too narrow, by our tests.", "With spin–orbit coupling a gap in r²SCAN is usually too narrow, so it needn't be nearer the real one than the gap without."], "caution": "The crystal's structure or ground state is in some doubt; see the notes after the results.", "values": {"filled_shells": {"Y 4d": {"electrons_per_atom": 1.1, "centre_eV": -3.84, "lower_mark_eV": -5.9, "upper_mark_eV": -2.0}, "Re 5d": {"electrons_per_atom": 4.6, "centre_eV": -4.41, "lower_mark_eV": -6.1, "upper_mark_eV": -0.3}, "O 2p": {"electrons_per_atom": 4.9, "centre_eV": -3.38, "lower_mark_eV": -5.8, "upper_mark_eV": -1.6}}, "shares_within_0.3_eV_of_the_valence_band_top_percent": {"O 2p": 51, "Re 5d": 42, "Y 4d": 3, "the rest": 4}, "shares_within_0.3_eV_of_the_conduction_band_bottom_percent": {"Re 5d": 58, "O 2p": 28, "Y 4d": 8, "the rest": 6}, "shares_of_the_highest_filled_state_percent": {"O 2p": 53, "Re 5d": 42, "Y 4d": 2, "the rest": 4}, "shares_of_the_lowest_empty_state_percent": {"Re 5d": 59, "O 2p": 28, "Y 4d": 9, "the rest": 4}}, "structure": {"cell": {"a": 8.573, "c": 5.699}, "sites": [["Y", "8h", 0.1023, 0.3218, 0], ["Re", "4e", 0, 0, 0.306], ["O", "4d", 0, 0.5, 0.25], ["O", "16i", 0.0991, 0.8051, 0.2397]], "relaxed_in": "r²SCAN", "starting_structure": "a calculated one from the Open Quantum Materials Database"}, "ground_state": {"method": "r²SCAN", "program": "our DFT code", "energy_above_hull_meV_per_atom": 13, "magnetic_order": "none"}, "notes_on_the_results": {"notes": ["The remaining notes are on the crystal's structure and ground state.", "Another structure of this formula, one from the Materials Project in space group P4/n, lies 9 meV per atom below the crystal."]}, "run_times": {"this_property": ["Our DFT code, r²SCAN single point with density of states (16 atoms, 6×6×6 k-mesh, 12×12×12 k-mesh for the density of states): 26 s on 16 vCPUs (Intel Xeon)."]}}